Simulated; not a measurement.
{"formula": "NiPd4CuGa2", "space_group": "P4/mmm", "property": "relaxed structure and formation energy", "method": {"name": "r²SCAN", "program": "dft", "known_error": "On magnetic metals in our tests, it missed measured formation enthalpies by 0.08 eV per atom and volumes by 2% on average. Its competing phases and elements may have used any of our builds. Put on one zero, their energies agreed within 0.13 meV per atom in nine of ten, but about one magnetic run in fifty ended in another state."}, "notes": ["A learned potential took the relaxation's first steps, and DFT finished it. No distortion of lower symmetry was looked for, except any that an order of spins or orbitals brings, so the crystal may be unstable against one.", "The hull is built from a list of measured and predicted phases of these elements, in the same method. Most of those were relaxed by a learned potential and then loosely by DFT, which in a few left the potential's cell as it was.", "In our tests the cohesive energies of 22 transition metals missed by 0.4 eV per atom on average, and a compound carries its elements' errors in proportion.", "The states at the Fermi level are averaged over about 0.1 eV.", "A label such as Ga1 counts that element's sites, in the structure's order.", "Our list of phases has no other structure of this formula, so none was compared."], "caution": "Some of these results are doubtful; see the notes after them.", "structure": {"cell": {"a": 4.359, "c": 5.719}, "sites": [["Ni", "1a", 0, 0, 0], ["Pd", "4i", 0, 0.5, 0.248], ["Cu", "1d", 0.5, 0.5, 0.5], ["Ga", "1b", 0, 0, 0.5], ["Ga", "1c", 0.5, 0.5, 0]], "relaxed_in": "r²SCAN", "before_relaxation": {"source": "a calculated one from the Open Quantum Materials Database", "space_group": "P4/mmm", "cell": {"a": 4.294, "c": 6.064}, "sites": [["Ni", "1a", 0, 0, 0], ["Pd", "4i", 0, 0.5, 0.2473], ["Cu", "1d", 0.5, 0.5, 0.5], ["Ga", "1b", 0, 0, 0.5], ["Ga", "1c", 0.5, 0.5, 0]]}}, "values": {"formation_energy_eV_per_atom": -0.436, "energy_above_hull_meV_per_atom": 53, "cohesive_energy_eV_per_atom": 4.26, "band_gap_eV": 0.0, "states_at_fermi_level_per_eV_per_atom": 0.46, "unenhanced_sommerfeld_coefficient_mJ_per_K2_per_mol_of_atoms": 1.08, "density_g_per_cm3": 10.5, "volume_Å3_per_atom": 13.59, "magnetic_order": "antiferromagnetic", "kind_of_order_is_decided_in_this_method": true, "net_moment_μB_per_formula_unit": 0.0, "dimensions_of_bonding": 3, "is_polar": false, "nearest_neighbours_Å": {"Ni–Pd": 2.6, "Pd–Ga": 2.6, "Pd–Cu": 2.61}, "neighbours": {"Ni": "8 Pd at 2.60 Å and 2 Ga at 2.86 Å", "Pd": "2 Ni at 2.60 Å, 4 Ga (2 at 2.60 and 2 at 2.61 Å), 2 Cu at 2.61 Å and 2 Pd at 2.84 and 2.88 Å", "Cu": "8 Pd at 2.61 Å and 6 Ga (2 at 2.86 and 4 at 3.08 Å)", "Ga1": "8 Pd at 2.61 Å, 2 Ni at 2.86 Å and 4 Cu at 3.08 Å", "Ga2": "8 Pd at 2.60 Å and 2 Cu at 2.86 Å"}, "lowest_mixture_of_other_formulas": [{"formula": "Pd2CuGa", "space_group": "I4/mmm", "share_of_atoms": 0.5, "formation_energy_eV_per_atom": -0.495, "structure_is_from": "OQMD"}, {"formula": "Pd2Ga", "space_group": "Pnma", "share_of_atoms": 0.375, "formation_energy_eV_per_atom": -0.645, "structure_is_from": "the Materials Project"}, {"formula": "Ni", "share_of_atoms": 0.125}], "energy_above_that_mixture_meV_per_atom": 53}, "notes_on_the_results": {"notes": ["In a separate calculation of its elastic constants at 0 K, a strain lowered the structure's energy, so it came out mechanically unstable. These values are for it undistorted.", "The formation energy is relative to ferromagnetic fcc Ni, fcc Pd (ferromagnetic in r²SCAN, unlike the real metal; the moments lower that metal by about 10 meV per Pd atom), fcc Cu and α-Ga.", "DFT often gives a metal weak moments that the real one lacks, so this one's may not be real."]}, "run_times": {"relaxation_and_ground_state": ["The learned potential PET-OMat, first guess at the structure, which DFT may not use (8 atoms): 7 s on 4 vCPUs (AMD EPYC).", "r²SCAN single point, 12 runs: from 9 s (8 atoms, 294 k-points, light settings) to 51 s (8 atoms, 768 k-points, spin-polarised) on 4 vCPUs, summing to 5.0 min.", "r²SCAN single point, 4 runs (spin-polarised): from 21 s (16 atoms, 384 k-points) to 65 s (32 atoms, 96 k-points, light settings) on 16 vCPUs (AMD EPYC), summing to 2.4 min.", "r²SCAN relaxation, 2 runs (spin-polarised): 15 s (8 atoms, 360 k-points, 6 steps) and 32 s (16 atoms, 384 k-points, 4 steps) on 16 vCPUs (AMD EPYC).", "r²SCAN single point (16 atoms, 144 k-points, spin-polarised, light settings): 2.8 min on 4 vCPUs (Intel Xeon).", "r²SCAN single point (16 atoms, 144 k-points, spin-polarised, light settings): 49 s on 16 vCPUs (AMD EPYC).", "r²SCAN single point with band energies (16 atoms, 384 k-points, bands at 121 k-points, spin-polarised): 37 s on 16 vCPUs (AMD EPYC).", "Together these used 1.8 vCPU-hours."]}}